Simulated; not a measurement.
{"formula": "Ba3Au4Sb4", "space_group": "C2/m", "property": "Mössbauer parameters", "of": {"nucleus": "197Au"}, "method": {"name": "r²SCAN+rVV10", "program": "dft", "known_error": "Those of linear gold(I) were 11 to 38% too small, and those of square-planar gold(III) up to 1.9 mm/s off, most of all where the measured one is near zero."}, "notes": ["Spin–orbit coupling is left out, which can move the gradients at and beside Au and Sb. In our tests it moved some heavy elements' by next to nothing, and Bi's in Bi₂Se₃ by over half.", "The line was fitted to shifts from −1.47 to +2.45 mm/s, so one outside that range may be further off."], "structure": {"cell": {"a": 27.88, "b": 4.76, "c": 4.861, "beta": 99.57}, "sites": [["Ba", "2a", 0, 0, 0], ["Ba", "4i", 0.3483, 0, 0.8643], ["Au", "4i", 0.0995, 0, 0.606], ["Au", "4i", 0.2525, 0, 0.194], ["Sb", "4i", 0.1977, 0, 0.6431], ["Sb", "4i", 0.4469, 0, 0.4626]], "relaxed_in": "r²SCAN+rVV10", "starting_structure": "a calculated one from the Alexandria database"}, "values": {"sites": {"Au1": {"isomer_shift_mm_per_s": null, "quadrupole_splitting_mm_per_s": 3.47, "Vzz_1e21_V_per_m2": 32.6, "asymmetry": 0.1, "Vzz_axis": "along c"}, "Au2": {"isomer_shift_mm_per_s": null, "quadrupole_splitting_mm_per_s": 0.59, "Vzz_1e21_V_per_m2": 5.48, "asymmetry": 0.19, "Vzz_axis": "towards a neighbouring Sb"}}}, "ground_state": {"method": "r²SCAN+rVV10", "program": "dft", "energy_above_hull_meV_per_atom": 43, "magnetic_order": "none"}, "notes_on_the_results": {"notes": ["The parameters are for atoms at rest. Velocities are for the γ ray of 77.3 keV. The splitting has the sign of eQVzz, for the ground level's tabulated quadrupole moment Q of +547 mb (Stone, IAEA, INDC(NDS)-0833, 2021). A site's number counts its element's sites in the structure's order.", "At Au1 the isomer shift comes out as +3.18 mm/s.", "At Au2 the isomer shift comes out as +1.42 mm/s.", "By Löwdin's projections in the DFT code, Au1's d orbitals hold 9.68 electrons, and dxy + dx²−y² − (dxz + dyz)/2 − dz² is −0.06, with z along the axis of Vzz; Au2's d orbitals hold 9.70 electrons, and dxy + dx²−y² − (dxz + dyz)/2 − dz² is −0.03, with z along the axis of Vzz. These counts move charge from anions to cations, so they compare only between sites with like neighbours, and to about 0.03 electron. A positive imbalance makes Vzz more positive, but uneven p orbitals, which aren't counted, often outweigh it.", "The isomer shift is against a source in Pt, from the density at the nucleus by a straight line that is fitted to the measured shifts of 12 sites. It misses those by nearly a fifth of their range, so the shift isn't given as a value."]}, "run_times": {"this_property": ["r²SCAN+rVV10 single point with electric field gradients (11 atoms, 675 k-points): 93 s on 16 vCPUs (Intel Xeon).", "r²SCAN+rVV10 single point with electric field gradients on a coarser k-mesh as a check (11 atoms, 288 k-points): 80 s on 4 vCPUs (Intel Xeon).", "r²SCAN+rVV10 single point (11 atoms, 288 k-points): 31 s on 16 vCPUs (Intel Xeon).", "Together these used 38 vCPU-minutes."]}}